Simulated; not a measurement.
{"formula": "C2PN3Cl4", "space_group": "Cmcm", "property": "electric field gradients and quadrupole couplings", "method": {"name": "r²SCAN+rVV10", "program": "dft", "known_error": "In our tests on 74 crystals, 83 quadrupole couplings of various elements lay typically 10% from the measured ones, and within 25% four times in five, though small ones can be far off."}, "notes": ["The gradients are for atoms at rest. Vzz is the tensor's principal value of largest size. A coupling is the size of eQVzz/h, for the isotope's tabulated quadrupole moment Q (Stone, IAEA, INDC(NDS)-0833, 2021). A site's number counts its element's sites in the structure's order.", "The remaining notes are on the crystal's structure and ground state.", "In a crystal of molecules, the gap in r²SCAN+rVV10 was typically 35 to 45% narrower than by G₀W₀ in our tests."], "values": {"sites": {"C": {"Vzz_1e21_V_per_m2": -2.53, "asymmetry": 0.49}, "P": {"Vzz_1e21_V_per_m2": 3.73, "asymmetry": 0.18}, "N1": {"Vzz_1e21_V_per_m2": -7.1, "asymmetry": 0.71, "isotope": "14N", "quadrupole_coupling_size_MHz": 3.51, "highest_NQR_line_MHz": 3.25}, "N2": {"Vzz_1e21_V_per_m2": -5.74, "asymmetry": 0.79, "isotope": "14N", "quadrupole_coupling_size_MHz": 2.84, "highest_NQR_line_MHz": 2.69}, "Cl1": {"Vzz_1e21_V_per_m2": 34.3, "asymmetry": 0.29, "Vzz_axis": "towards a neighbouring C", "isotope": "35Cl", "quadrupole_coupling_size_MHz": 67.7, "highest_NQR_line_MHz": 34.3}, "Cl2": {"Vzz_1e21_V_per_m2": 29.4, "asymmetry": 0.01, "Vzz_axis": "towards a neighbouring P", "isotope": "35Cl", "quadrupole_coupling_size_MHz": 58.1, "highest_NQR_line_MHz": 29.1}}}, "structure": {"cell": {"a": 6.929, "b": 12.792, "c": 8.566}, "sites": [["C", "8f", 0, 0.2202, 0.1181], ["P", "4c", 0, 0.0486, 0.25], ["N", "4c", 0, 0.2754, 0.25], ["N", "8f", 0, 0.1195, 0.0938], ["Cl", "8f", 0, 0.298, 0.5488], ["Cl", "8g", 0.2263, 0.9547, 0.25]], "relaxed_in": "r²SCAN+rVV10", "starting_structure": "a calculated one from the Materials Project"}, "ground_state": {"method": "r²SCAN+rVV10", "program": "dft", "energy_above_hull_meV_per_atom": 161, "magnetic_order": "none"}, "notes_on_the_results": {"notes": ["By Löwdin's projections, Cl1's p orbital along the axis of Vzz holds 1.27 electrons, and the two across it 1.92 each on average; Cl2's p orbital along the axis of Vzz holds 1.39 electrons, and the two across it 1.90 each on average. These counts move charge from anions to cations, so they compare only between sites with like neighbours, and to about 0.03 electron. In our tests such counts followed large changes of a gradient, but not always those of about 10%."]}, "run_times": {"this_property": ["r²SCAN+rVV10 single point with electric field gradients (20 atoms, 120 k-points): 10 s on 16 vCPUs (Intel Xeon).", "r²SCAN+rVV10 single point (20 atoms, 120 k-points): 16 s on 16 vCPUs (Intel Xeon).", "Together these used 6.9 vCPU-minutes."]}}